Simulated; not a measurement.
{"formula": "Y8Pd24Al", "space_group": "Pm-3m", "property": "Bader charges", "method": {"name": "r²SCAN, with Bader's analysis of the density", "program": "our DFT code", "known_error": "In our tests on over 100 crystals, our DFT code's and VASP's mean charges of an element differed by 0.01 e in the median, and by about 0.3 e at most, in perchlorates, where our DFT code's match a calculation with all the electrons."}, "notes": ["Sites are numbered by element in the order of the structure's list, and are given only where an element's atoms differ by 0.05 e or more.", "A Bader charge is not an oxidation state: in a salt it's usually smaller, and in an alloy it also counts how the atoms share the space.", "Our own script averages the atoms' charges, and gives any maximum of the density on a bond between two like atoms of a non-metal or metalloid to those atoms.", "Electrons between the atoms, as in an electride, count as an atom's unless the density has a maximum there."], "values": {"mean_charges_e": {"Y": 1.76, "Pd": -0.67, "Al": 1.91}, "charges_of_unlike_sites_e": {"Pd1": -0.91, "Pd2": -0.59, "Pd3": -0.58}, "mean_basin_volumes_Å3": {"Y": 13.5, "Pd": 18.9, "Al": 5.8}}, "structure": {"cell": {"a": 8.284}, "sites": [["Y", "8g", 0.2517, 0.2517, 0.2517], ["Pd", "6e", 0.29, 0, 0], ["Pd", "6f", 0.253, 0.5, 0.5], ["Pd", "12h", 0.26, 0.5, 0], ["Al", "1a", 0, 0, 0]], "relaxed_in": "r²SCAN", "starting_structure": "a calculated one from the Materials Cloud three-dimensional crystals database, as copied in the data set Massive Atomic Diversity"}, "ground_state": {"method": "r²SCAN", "program": "our DFT code", "energy_above_hull_meV_per_atom": 0, "magnetic_order": "none"}, "run_times": {"this_property": ["Our DFT code, r²SCAN single point with Bader charges (33 atoms, 500 k-points): 52 s on 16 vCPUs (AMD EPYC)."]}}